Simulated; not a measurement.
{"formula": "Y3Ir2", "space_group": "R-3c", "property": "Bader charges", "method": {"name": "r²SCAN, with Bader's analysis of the density", "program": "our DFT code", "known_error": "In our tests on over 100 crystals, our DFT code's and VASP's mean charges of an element differed by 0.01 e in the median, and by about 0.3 e at most, in perchlorates, where our DFT code's match a calculation with all the electrons."}, "notes": ["A Bader charge is not an oxidation state: in a salt it's usually smaller, and in an alloy it also counts how the atoms share the space.", "Our own script averages the atoms' charges, and gives any maximum of the density on a bond between two like atoms of a non-metal or metalloid to those atoms.", "Electrons between the atoms, as in an electride, count as an atom's unless the density has a maximum there.", "The values leave out spin–orbit coupling."], "caution": "The crystal's structure or ground state is in some doubt; see the notes after the results.", "values": {"mean_charges_e": {"Y": 1.57, "Ir": -2.35}, "mean_basin_volumes_Å3": {"Y": 18.4, "Ir": 37.1}}, "structure": {"cell": {"a": 6.905, "c": 18.78}, "sites": [["Y", "18e", 0.3464, 0, 0.25], ["Ir", "12c", 0, 0, 0.172]], "relaxed_in": "r²SCAN", "starting_structure": "a guess, made by putting other elements into a known structure and scaling its cell"}, "ground_state": {"method": "r²SCAN", "program": "our DFT code", "energy_above_hull_meV_per_atom": 113, "magnetic_order": "none"}, "notes_on_the_results": {"notes": ["The remaining notes are on the crystal's structure and ground state.", "Another structure of this formula, one built by analogy with a form of La₃Ir₂, in space group R-3, lies 93 meV per atom below the crystal.", "Another structure of this formula, one from the Materials Project in space group I4/mcm, lies 91 meV per atom below the crystal."]}, "run_times": {"this_property": ["Our DFT code, r²SCAN single point with Bader charges (10 atoms, 7×7×7 k-mesh): 44 s on 4 vCPUs (Intel Xeon)."]}}